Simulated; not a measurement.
{"formula": "KTlO", "space_group": "C2/m", "property": "Seebeck coefficient against doping and temperature", "of": {"carriers": "holes"}, "method": {"name": "Boltzmann equation at a constant relaxation time, on r²SCAN's bands with spin–orbit coupling", "program": "The DFT code and BoltzTraP2 26.3.1", "known_error": "In our only tests with gaps over 1 eV in r²SCAN, on three oxides and TiCoSb, whose gaps reach 2.2 eV, it fell short of all 14 measured coefficients, typically by a third."}, "notes": ["BoltzTraP2 interpolated the bands from 390 k-points that symmetry leaves distinct, and misses further points near the edges by about 1 meV.", "Each mass is that of one parabolic band with as many holes and the same conductivity or Seebeck coefficient.", "The values without an axis are for grains of all orientations side by side. In so low a symmetry the axes are the conductivity's principal ones, which are found anew at each doping and temperature.", "While one sign of carrier conducts, the coefficient depends on how the relaxation time changes with energy, and not on its length. The second set of values has scattering in proportion to the density of states, which in doped crystals missed measurements by more, nearly always falling short, and sometimes had the wrong sign.", "Doping only moves the Fermi level in the static crystal's bands, which is crude at 10²¹ per cm³. Phonon drag and polarons are left out, and whether the crystal can be so doped or so heated isn't calculated.", "The remaining notes are on the crystal's structure and ground state.", "The gap in r²SCAN is typically 20 to 30% too narrow, by our tests."], "caution": "Some of these results are doubtful; see the notes after them.", "values": {"net_doping_per_cm3": [1e+18, 1e+19, 1e+20, 1e+21], "seebeck_coefficient_microvolt_per_K": {"300 K": [629, 431, 238, 86], "600 K": [720, 522, 326, 145], "900 K": [763, 568, 370, 178]}, "seebeck_coefficient_with_scattering_by_density_of_states_microvolt_per_K": {"300 K": [574, 377, 188, 46], "600 K": [664, 466, 271, 99], "900 K": [695, 518, 321, 137]}, "seebeck_coefficient_by_axis_microvolt_per_K": {"best conducting": {"300 K": [625, 427, 235, 84], "600 K": [719, 520, 324, 146], "900 K": [766, 569, 371, 181]}, "second": {"300 K": [627, 429, 236, 79], "600 K": [712, 514, 317, 154], "900 K": [753, 558, 360, 182]}, "third": {"300 K": [642, 444, 251, 95], "600 K": [734, 536, 339, 134], "900 K": [769, 575, 377, 169]}}, "conductivity_over_relaxation_time_1e18_per_ohm_m_s": {"300 K": [0.017, 0.17, 1.7, 15], "600 K": [0.015, 0.15, 1.5, 14], "900 K": [0.014, 0.14, 1.4, 13]}, "conductivity_over_relaxation_time_by_axis_1e18_per_ohm_m_s": {"best conducting": {"300 K": [0.027, 0.27, 2.7, 24], "600 K": [0.024, 0.24, 2.4, 22], "900 K": [0.021, 0.21, 2.1, 20]}, "second": {"300 K": [0.013, 0.13, 1.3, 12], "600 K": [0.012, 0.12, 1.1, 10], "900 K": [0.0099, 0.099, 0.98, 9.3]}, "third": {"300 K": [0.01, 0.1, 1.0, 11], "600 K": [0.01, 0.1, 1.0, 10], "900 K": [0.0097, 0.097, 0.96, 8.8]}}, "undoped_seebeck_coefficient_microvolt_per_K": {"900 K": -532}, "undoped_seebeck_coefficient_with_scattering_by_density_of_states_microvolt_per_K": {"900 K": -829}, "undoped_seebeck_coefficient_by_axis_microvolt_per_K": {"best conducting": {"900 K": -614}, "second": {"900 K": -360}, "third": {"900 K": -609}}, "undoped_conductivity_over_relaxation_time_1e18_per_ohm_m_s": {"900 K": 0.0012}, "undoped_conductivity_over_relaxation_time_by_axis_1e18_per_ohm_m_s": {"best conducting": {"900 K": 0.0014}, "second": {"900 K": 0.0012}, "third": {"900 K": 0.0011}}, "undoped_carriers_of_each_sign_per_cm3": {"900 K": 1.8e+16}, "fermi_level_below_the_valence_band_top_eV": {"300 K": [-0.12, -0.06, 0.0, 0.11], "600 K": [-0.31, -0.19, -0.06, 0.09], "900 K": [-0.51, -0.33, -0.15, 0.06]}, "conductivity_mass_in_electron_masses": {"300 K": [1.7, 1.7, 1.7, 1.9], "600 K": [1.8, 1.8, 1.9, 2.0], "900 K": [2.1, 2.1, 2.1, 2.2]}, "seebeck_mass_in_electron_masses": {"300 K": [2.9, 2.9, 2.9, 3.0], "600 K": [2.9, 2.9, 2.9, 2.9], "900 K": [2.7, 2.7, 2.7, 2.6]}, "highest_power_factor_over_relaxation_time_1e10_W_per_m_K2_s": {"300 K": 12, "600 K": 30, "900 K": 40}, "doping_at_that_power_factor_per_cm3": {"300 K": 4e+20, "600 K": 9e+20, "900 K": 1e+21}, "seebeck_coefficient_at_that_power_factor_microvolt_per_K": {"300 K": 137, "600 K": 153, "900 K": 178}, "gap_of_these_bands_eV": 1.48}, "structure": {"cell": {"a": 12.985, "b": 3.622, "c": 6.254, "beta": 106.86}, "sites": [["K", "4i", 0.1299, 0, 0.3473], ["Tl", "4i", 0.3621, 0, 0.1519], ["O", "4i", 0.2503, 0, 0.7837]], "relaxed_in": "r²SCAN", "starting_structure": "a measured one from the Crystallography Open Database"}, "ground_state": {"method": "r²SCAN", "program": "dft", "energy_above_hull_meV_per_atom": 0, "magnetic_order": "none"}, "notes_on_the_results": {"notes": ["The bands have a gap of 1.48 eV, against a gap of 1.50 eV without spin–orbit coupling.", "Within 0.3 eV of their top, the valence bands have maxima at a point near k = (0.01, 0.36, 0) (2 valleys). Here k is in the reciprocal axes of the conventional cell. Valleys with a barrier of under 15 meV between them count as one.", "At 900 K and light doping, the undoped crystal's own electrons and holes shrink the second set's values, which then hang on the gap.", "The undoped values hang on the gap, and the coefficient above all on the assumption that electrons and holes have the same relaxation time. At 900 K they hold only for a perfect crystal, since a real one's defects can outnumber so few carriers. At 900 K the coefficient can be tens of μV/K off, since the sums count no state over 18 kT from the Fermi level. At 300 and 600 K the gap is too wide for the sums to give them.", "The highest power factor is sought among the dopings of 10¹⁷ to 10²¹ per cm³ that give the coefficient the carriers' own sign, and leave the Fermi level within 0.5 eV of the gap. At 900 K it is still rising at one of those limits."]}, "run_times": {"this_property": ["r²SCAN+SOC single point with band energies, 3 runs (6 atoms, 80 k-points): from 10 s (bands at 86 k-points) to 19 s (bands at 261 k-points) on 16 vCPUs (AMD EPYC), summing to 39 s.", "BoltzTraP2, band interpolation and Boltzmann transport (6 atoms, 3 bands, 390 irreducible k-points): 5 s on 4 vCPUs (Intel Xeon).", "BoltzTraP2, band interpolation and search for valleys (6 atoms, 3 bands, 390 irreducible k-points): 3 s on 4 vCPUs (Intel Xeon).", "Together these used 11 vCPU-minutes."]}}